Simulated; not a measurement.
{"formula": "Gd2AlSiI2", "space_group": "P3m1", "property": "magnetic ground state among collinear orders", "method": {"name": "r²SCAN+rVV10", "program": "dft", "known_error": "On compounds whose moments are Gd's in our tests, it told rightly whether a magnet has a net moment or is an antiferromagnet in 74 of 88, and gave a net moment to 14 of the 68 antiferromagnets. Its competing phases and elements may have used any of our builds. Put on one zero, their energies agreed within 0.13 meV per atom in nine of ten, but about one magnetic run in fifty ended in another state."}, "notes": ["The moments are spins alone, and a site's is that within a sphere whose radius is about 0.4 of its atom's shortest bond.", "A label such as Gd1 counts that element's sites, in the structure's order.", "The values with spin–orbit coupling rest on a further run, with no atom moved and the spins started along c. All the others leave it out.", "Without a U, r²SCAN+rVV10 can turn an insulating oxide or halide with moments into a metal."], "caution": "Some of these results are doubtful; see the notes after them.", "structure": {"cell": {"a": 4.152, "c": 11.549}, "sites": [["Gd", "1a", 0, 0, 0], ["Gd", "1a", 0, 0, 0.3498], ["Al", "1b", "1/3", "2/3", 0.1617], ["Si", "1c", "2/3", "1/3", 0.1901], ["I", "1b", "1/3", "2/3", 0.5264], ["I", "1c", "2/3", "1/3", 0.8237]], "relaxed_in": "r²SCAN+rVV10", "starting_structure": "a calculated one from the Open Quantum Materials Database"}, "values": {"magnetic_order": "antiferromagnetic", "kind_of_order_is_decided_in_this_method": true, "net_moment_μB_per_formula_unit": 0.0, "site_moments_μB": {"Gd1": [7.11, -7.11], "Gd2": [7.11, -7.11]}, "with_spin_orbit": {"sizes_of_spin_moments_μB": {"Gd": 7.08}}, "without_it_on_the_same_k_points": {"sizes_of_spin_moments_μB": {"Gd": 7.1}}, "list_of_orders": [{"order": "spins opposed in all of the Gd1–Gd2 pairs at 4.04 Å, 2/3 of the Gd1–Gd1 pairs at 4.15 Å and all of the Gd1–Gd2 pairs at 7.51 Å", "energy_meV_per_magnetic_atom": -18.4}, {"order": "spins opposed in all of the Gd1–Gd2 pairs at 4.04 Å, none of the Gd1–Gd1 pairs at 4.15 Å and all of the Gd1–Gd2 pairs at 7.51 Å", "energy_meV_per_magnetic_atom": -18.3}, {"order": "the ground state's order (spins opposed in none of the Gd1–Gd2 pairs at 4.04 Å, 2/3 of the Gd1–Gd1 pairs at 4.15 Å and none of the Gd1–Gd2 pairs at 7.51 Å)", "energy_meV_per_magnetic_atom": -15.8}, {"order": "parallel spins", "energy_meV_per_magnetic_atom": 0}]}, "ground_state": {"method": "r²SCAN+rVV10", "program": "dft", "energy_above_hull_meV_per_atom": 0}, "notes_on_the_results": {"notes": ["By their coarse meshes of k-points, the list's energies can be several meV off.", "Spins are parallel out to 4.04 Å, and opposed in 2/3 of the Gd1–Gd1 pairs at 4.15 Å and in 2/3 of the Gd2–Gd2 pairs at 4.15 Å. The spins form alternating (100) layers, 3.6 Å apart.", "This is the lowest state found from ten collinear starts. The list's distances and energies, per Gd, are from rougher runs with fewer k-points, on the structure relaxed from parallel spins. With the two compared states relaxed and with the full k-points, this state lies 14.1 meV per Gd below parallel spins. The order that is lowest in the list ends 0.2 meV per Gd above this one. The list leaves out further states, from −13.8 up.", "r²SCAN+rVV10 can choose the wrong magnetic order in a metal."]}}